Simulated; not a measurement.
{"material": "amorphous P₀.₆Sc₀.₄O₂.₁ on GaN", "family": "amorphous insulators on GaN and silicon carbide", "design": {"channel": "GaN", "host": "P", "guest": "Sc", "share": 0.4, "nitrogen": 0}, "what": "one cell of amorphous P₀.₆Sc₀.₄O₂.₁", "formula": "Sc14O76P22", "method": "Quenched from the melt with the learned potential PET-MAD, which also gave the vibrations, and relaxed with its cell in r²SCAN (our DFT code). The gap with vibrations is from one snapshot, so its difference from the gap at rest is noisy. A gap is at Γ. It passes over one filled level for every 20 anions, and up to as many empty ones that are spread over fewer than ten atoms. The optical permittivity is from r²SCAN in VASP.", "check_against_measurements": {"summary": "Barriers for holes were compared with 18 photoemission values from three groups, mostly of simple oxides on GaN. A change of insulator within one group's values was 0.63 eV off, against 1.03 eV for predicting no change, but among the metal oxides alone it was hardly better than predicting no change. Barriers for electrons failed the same check (1.6 eV off, no better than no change), and oxynitrides, the interface's own dipole and the other properties are unchecked.", "properties": {"barrier for holes": {"bar": "missed, with an error in a change of 0.63 eV, where 0.5 was allowed and predicting no change gives 1.03", "least_change_taken_as_resolved": "0.65 eV"}}, "failed": {"barrier for electrons": "an error in a change of 1.63 eV, against a bar of 0.50 and 1.60 for predicting no change"}}, "known_limit": "Against 12 measured cases on GaN and SiC, ten of this method's conduction edges were within about 0.8 eV, as often high as low. MgO's was about 3 eV too low, and that of an oxide of Al and Ti 1.5 eV too high. So a change in the barrier for electrons between insulators was no better than predicting none.", "caveats": ["By our own rule, a cell is partly crystallised if its cations' strongest Bragg peak is over half a perfect crystal's. Glassy ones have 0.15 to 0.4 of it, and some lie between.", "The hybrid's gaps of these glasses can miss those of real films by about 2 eV either way. Silica's is 9.9 eV against a measured 8.9 (Afanas'ev and Stesmans, 2000), and MgO's barriers on GaN are 2.3 eV for holes and 0.1 for electrons, against a measured 1.2 and 2.8 (Supardan and colleagues, 2019)."], "quench_ps": 14.7, "partly_crystallised": false, "density_g_cm3": 2.421, "optical_permittivity_zz": 2.433, "gap_ev": {"r2scan": 5.032, "hse06": 6.425, "dielectric_dependent_pbe0": 9.023, "dielectric_dependent_pbe0_with_vibrations": 8.653}, "cations": {"P": {"anions_around": 4.0, "median_bond_angstrom": 1.529}, "Sc": {"anions_around": 5.714, "median_bond_angstrom": 2.116}}, "largest_force_left_ev_angstrom": 0.064, "structure_from_learned_potential": {"lattice_angstrom": [[11.988, 0.0, 0.0], [0.0, 11.988, 0.0], [0.0, 0.0, 11.988]], "sites_fractional": [["O", 0.2392, 0.3208, 0.0061], ["P", 0.8131, 0.8344, 0.2056], ["O", 0.6839, 0.625, 0.9802], ["Sc", 0.732, 0.802, 0.4679], ["O", 0.1681, 0.4272, 0.8063], ["O", 0.7251, 0.6449, 0.5443], ["O", 0.3799, 0.4265, 0.903], ["Sc", 0.4625, 0.9122, 0.0879], ["Sc", 0.9569, 0.1305, 0.4996], ["O", 0.317, 0.0093, 0.0395], ["P", 0.7597, 0.0366, 0.5698], ["O", 0.3461, 0.6508, 0.3129], ["O", 0.5896, 0.7984, 0.0688], ["O", 0.4035, 0.5945, 0.5062], ["O", 0.7811, 0.7394, 0.1174], ["O", 0.6539, 0.1033, 0.5984], ["O", 0.6731, 0.1608, 0.2377], ["O", 0.9344, 0.8023, 0.2388], ["O", 0.0452, 0.4311, 0.0158], ["Sc", 0.7685, 0.5142, 0.8899], ["O", 0.475, 0.0767, 0.1782], ["O", 0.3279, 0.8519, 0.4188], ["O", 0.9504, 0.5845, 0.1238], ["Sc", 0.4324, 0.5878, 0.8415], ["O", 0.5108, 0.735, 0.7928], ["Sc", 0.3215, 0.3083, 0.4465], ["O", 0.2879, 0.1767, 0.5498], ["O", 0.7195, 0.5492, 0.7323], ["O", 0.8015, 0.4163, 0.1075], ["O", 0.5882, 0.3111, 0.7126], ["O", 0.323, 0.6017, 0.7006], ["P", 0.5497, 0.378, 0.6159], ["Sc", 0.5544, 0.2549, 0.176], ["P", 0.619, 0.5249, 0.2644], ["O", 0.1671, 0.3111, 0.3881], ["O", 0.2917, 0.5571, 0.1022], ["P", 0.5007, 0.8589, 0.8094], ["Sc", 0.0748, 0.2538, 0.0354], ["O", 0.1013, 0.7616, 0.3508], ["P", 0.4055, 0.563, 0.3756], ["P", 0.3528, 0.65, 0.0412], ["O", 0.7325, 0.5184, 0.3152], ["O", 0.2889, 0.4309, 0.5712], ["O", 0.1029, 0.2779, 0.1928], ["O", 0.1537, 0.2631, 0.6773], ["O", 0.8113, 0.0527, 0.4534], ["P", 0.3975, 0.1041, 0.2739], ["O", 0.4746, 0.478, 0.6679], ["O", 0.5456, 0.8609, 0.4375], ["Sc", 0.8903, 0.4936, 0.2481], ["P", 0.0662, 0.2853, 0.3138], ["O", 0.6178, 0.0142, 0.0211], ["O", 0.6265, 0.904, 0.8379], ["O", 0.9972, 0.3981, 0.7051], ["P", 0.9766, 0.7406, 0.3545], ["P", 0.9999, 0.554, 0.0119], ["O", 0.2448, 0.0759, 0.7295], ["P", 0.4409, 0.8945, 0.379], ["P", 0.7908, 0.3135, 0.0336], ["O", 0.978, 0.3786, 0.3198], ["P", 0.6605, 0.6978, 0.0792], ["O", 0.0975, 0.0881, 0.5805], ["O", 0.437, 0.8691, 0.252], ["O", 0.8547, 0.4837, 0.583], ["O", 0.3578, 0.2167, 0.8704], ["O", 0.8159, 0.9455, 0.15], ["O", 0.7482, 0.0764, 0.8682], ["O", 0.9458, 0.6188, 0.3468], ["O", 0.4432, 0.2859, 0.05], ["O", 0.7317, 0.8214, 0.3005], ["Sc", 0.2091, 0.4924, 0.9626], ["P", 0.7361, 0.539, 0.6082], ["O", 0.5715, 0.4218, 0.2148], ["O", 0.7399, 0.9113, 0.5881], ["O", 0.4893, 0.3264, 0.5215], ["O", 0.4139, 0.2245, 0.3093], ["O", 0.8477, 0.0905, 0.6496], ["P", 0.0962, 0.3324, 0.7714], ["O", 0.0995, 0.6232, 0.98], ["P", 0.2205, 0.0225, 0.1227], ["P", 0.8976, 0.3642, 0.6281], ["O", 0.4473, 0.9304, 0.7211], ["P", 0.6356, 0.0252, 0.895], ["O", 0.9075, 0.7964, 0.4458], ["P", 0.3589, 0.5253, 0.6106], ["O", 0.6506, 0.4494, 0.5612], ["O", 0.0489, 0.2563, 0.8585], ["O", 0.9368, 0.2958, 0.5326], ["O", 0.5482, 0.0994, 0.838], ["Sc", 0.7505, 0.1006, 0.12], ["O", 0.9141, 0.5651, 0.9163], ["O", 0.1859, 0.914, 0.177], ["Sc", 0.7076, 0.1839, 0.7356], ["O", 0.4722, 0.6178, 0.0068], ["O", 0.6783, 0.2514, 0.0484], ["O", 0.2734, 0.0889, 0.234], ["O", 0.2989, 0.6489, 0.9192], ["O", 0.3696, 0.4467, 0.3557], ["O", 0.8812, 0.2238, 0.0596], ["O", 0.1291, 0.0918, 0.0722], ["P", 0.3603, 0.3092, 0.9578], ["O", 0.4252, 0.0313, 0.3798], ["O", 0.616, 0.6261, 0.1799], ["P", 0.199, 0.1427, 0.6324], ["O", 0.4353, 0.8967, 0.9156], ["O", 0.8053, 0.3162, 0.6955], ["O", 0.7898, 0.3511, 0.9107], ["Sc", 0.2549, 0.7903, 0.2745], ["O", 0.3439, 0.7626, 0.1003], ["O", 0.5378, 0.5734, 0.3576], ["Sc", 0.3747, 0.0545, 0.8341], ["O", 0.013, 0.1743, 0.3514]]}, "structure_after_r2scan": {"lattice_angstrom": [[12.05, 0.008, -0.375], [0.008, 11.815, 0.427], [-0.375, 0.427, 12.201]], "sites_fractional": [["O", 0.2581, 0.3218, 0.0098], ["P", 0.8148, 0.8299, 0.2073], ["O", 0.7151, 0.6233, 0.9895], ["Sc", 0.7395, 0.8267, 0.4682], ["O", 0.1529, 0.4413, 0.8136], ["O", 0.7239, 0.6553, 0.5274], ["O", 0.3701, 0.4345, 0.8808], ["Sc", 0.4741, 0.8896, 0.074], ["Sc", 0.9356, 0.1236, 0.5133], ["O", 0.3408, 0.0114, 0.0432], ["P", 0.7469, 0.0176, 0.594], ["O", 0.3204, 0.6457, 0.2892], ["O", 0.6106, 0.789, 0.0592], ["O", 0.3941, 0.5942, 0.4816], ["O", 0.7797, 0.7091, 0.1603], ["O", 0.6418, 0.0869, 0.6114], ["O", 0.7036, 0.1409, 0.1945], ["O", 0.9374, 0.8036, 0.2517], ["O", 0.0601, 0.4331, 0.0238], ["Sc", 0.8031, 0.5574, 0.879], ["O", 0.4768, 0.1496, 0.2001], ["O", 0.3565, 0.8463, 0.388], ["O", 0.9525, 0.5649, 0.1332], ["Sc", 0.4185, 0.5962, 0.813], ["O", 0.4921, 0.7503, 0.7651], ["Sc", 0.3003, 0.3057, 0.4645], ["O", 0.2756, 0.1816, 0.5883], ["O", 0.7317, 0.5626, 0.7222], ["O", 0.7874, 0.3893, 0.1353], ["O", 0.5812, 0.3183, 0.7145], ["O", 0.3122, 0.6226, 0.6655], ["P", 0.537, 0.3906, 0.617], ["Sc", 0.5931, 0.2588, 0.1421], ["P", 0.6041, 0.509, 0.2634], ["O", 0.1446, 0.2966, 0.4049], ["O", 0.3434, 0.5375, 0.0848], ["P", 0.4851, 0.8706, 0.7943], ["Sc", 0.0858, 0.2557, 0.0472], ["O", 0.0988, 0.7543, 0.3754], ["P", 0.3859, 0.5556, 0.3564], ["P", 0.3824, 0.6415, 0.0184], ["O", 0.7164, 0.5141, 0.3218], ["O", 0.2708, 0.4422, 0.5641], ["O", 0.0912, 0.2565, 0.2095], ["O", 0.1412, 0.2727, 0.6954], ["O", 0.7896, 0.0243, 0.4753], ["P", 0.3999, 0.1208, 0.288], ["O", 0.4603, 0.4885, 0.6609], ["O", 0.5667, 0.8528, 0.4343], ["Sc", 0.8744, 0.4928, 0.2576], ["P", 0.0493, 0.27, 0.3232], ["O", 0.6057, 0.0086, 0.0144], ["O", 0.6128, 0.9072, 0.8322], ["O", 0.9826, 0.4006, 0.709], ["P", 0.9733, 0.7348, 0.3701], ["P", 0.0205, 0.5585, 0.0341], ["O", 0.2164, 0.0742, 0.7597], ["P", 0.4698, 0.8954, 0.3596], ["P", 0.8065, 0.3228, 0.0352], ["O", 0.9641, 0.3675, 0.3164], ["P", 0.6724, 0.6815, 0.0835], ["O", 0.0796, 0.1011, 0.5988], ["O", 0.4845, 0.8871, 0.2375], ["O", 0.8385, 0.4791, 0.576], ["O", 0.3527, 0.2228, 0.8666], ["O", 0.8195, 0.9208, 0.1166], ["O", 0.743, 0.0674, 0.8775], ["O", 0.9402, 0.6132, 0.3584], ["O", 0.4714, 0.2996, 0.0207], ["O", 0.7407, 0.8472, 0.2982], ["Sc", 0.2193, 0.4951, 0.9683], ["P", 0.7308, 0.5496, 0.6002], ["O", 0.5638, 0.3963, 0.2325], ["O", 0.7329, 0.8905, 0.6199], ["O", 0.4744, 0.3383, 0.5262], ["O", 0.3641, 0.2119, 0.3548], ["O", 0.8373, 0.0813, 0.6612], ["P", 0.0864, 0.3411, 0.7831], ["O", 0.1282, 0.6233, 0.0373], ["P", 0.2446, 0.0178, 0.1194], ["P", 0.8827, 0.3603, 0.6339], ["O", 0.4306, 0.9583, 0.7132], ["P", 0.6259, 0.0222, 0.8924], ["O", 0.9113, 0.7919, 0.4553], ["P", 0.3454, 0.5371, 0.5905], ["O", 0.6333, 0.4668, 0.5643], ["O", 0.0474, 0.2616, 0.8734], ["O", 0.9169, 0.2894, 0.5455], ["O", 0.5464, 0.1086, 0.8302], ["Sc", 0.7709, 0.0893, 0.0786], ["O", 0.95, 0.6001, 0.928], ["O", 0.2065, 0.9005, 0.162], ["Sc", 0.6917, 0.1801, 0.7357], ["O", 0.4918, 0.6212, 0.9635], ["O", 0.6998, 0.2544, 0.0067], ["O", 0.2912, 0.0673, 0.2335], ["O", 0.3004, 0.6495, 0.9095], ["O", 0.344, 0.4394, 0.3506], ["O", 0.8991, 0.2303, 0.0553], ["O", 0.1526, 0.0934, 0.068], ["P", 0.368, 0.3162, 0.9461], ["O", 0.4552, 0.028, 0.3745], ["O", 0.604, 0.5951, 0.1569], ["P", 0.1803, 0.1504, 0.6585], ["O", 0.4272, 0.8938, 0.9017], ["O", 0.7967, 0.3112, 0.706], ["O", 0.8265, 0.4015, 0.9332], ["Sc", 0.2344, 0.7887, 0.2918], ["O", 0.3828, 0.7478, 0.0805], ["O", 0.5146, 0.5675, 0.3322], ["Sc", 0.3667, 0.0612, 0.8366], ["O", 0.9896, 0.1614, 0.3661]]}, "run_times": ["r²SCAN and HSE06 on the channel's crystal in our DFT code (4 atoms): 11 s on 16 vCPUs (Intel Xeon).", "melt, quench and vibrations of the glass with PET-MAD, 6 runs (112 atoms): 1,567 to 2,233 s each on 4 vCPUs (AMD EPYC, Intel Xeon).", "r²SCAN relaxation of the glass in our DFT code, 6 runs (112 atoms): 344 to 1,344 s each on 16 vCPUs (Intel Xeon).", "levels of the glass in our DFT code, once with HSE06 and twice with dielectric-dependent PBE0, 6 runs (112 atoms): 433 to 582 s each on 16 vCPUs (Intel Xeon).", "melt and quench of the insulator on the channel with PET-MAD, 10 runs (295 atoms): 1,444 to 1,833 s each on 16 vCPUs (AMD EPYC).", "r²SCAN relaxation of the stack in our DFT code, 10 runs (385 atoms): 438 to 1,100 s each on 16 vCPUs (Intel Xeon)."]}